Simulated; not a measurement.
{"formula": "Sr3Sb2O", "space_group": "Cmcm", "property": "relaxed structure and formation energy", "method": {"name": "r²SCAN+rVV10", "program": "dft"}, "notes": ["A learned potential took the relaxation's first steps, and DFT finished it. No distortion of lower symmetry was looked for, except any that an order of spins or orbitals brings, so the crystal may be unstable against one.", "The values with spin–orbit coupling rest on a further run, with no atom moved. All the others leave it out.", "The hull is built from a list of measured and predicted phases of these elements, in the same method. Most of those were relaxed by a learned potential and then loosely by DFT, which in a few left the potential's cell as it was.", "The states at the Fermi level are averaged over about 0.1 eV.", "A label such as Sr1 counts that element's sites, in the structure's order.", "The formation energy is relative to fcc Sr (ferromagnetic in r²SCAN+rVV10, unlike the real metal; the moments lower that metal by about 8 meV per Sr atom), rhombohedral Sb and O₂ molecules."], "structure": {"cell": {"a": 3.822, "b": 25.279, "c": 7.269}, "sites": [["Sr", "4c", 0, 0.2062, 0.25], ["Sr", "8f", 0, 0.4069, 0.0012], ["Sb", "4c", 0, 0.0021, 0.25], ["Sb", "4c", 0, 0.82, 0.25], ["O", "4c", 0, 0.6487, 0.25]], "relaxed_in": "r²SCAN+rVV10", "before_relaxation": {"source": "a calculated one from the Alexandria database", "space_group": "Cmcm", "cell": {"a": 3.899, "b": 25.504, "c": 7.292}, "sites": [["Sr", "4c", 0, 0.205, 0.25], ["Sr", "8f", 0, 0.408, 0.0005], ["Sb", "4c", 0, 0.0017, 0.25], ["Sb", "4c", 0, 0.8199, 0.25], ["O", "4c", 0, 0.6486, 0.25]]}}, "values": {"formation_energy_eV_per_atom": -1.717, "energy_above_hull_meV_per_atom": 75, "cohesive_energy_eV_per_atom": 4.1, "band_gap_eV": 0.0, "states_at_fermi_level_per_eV_per_atom": 0.15, "unenhanced_sommerfeld_coefficient_mJ_per_K2_per_mol_of_atoms": 0.36, "density_g_per_cm3": 4.94, "volume_Å3_per_atom": 29.27, "magnetic_order": "none", "formation_energy_with_spin_orbit_eV_per_atom": -1.719, "band_gap_with_spin_orbit_eV": 0.0, "states_at_fermi_level_with_spin_orbit_per_eV_per_atom": 0.16, "dimensions_of_bonding": 3, "is_polar": false, "nearest_neighbours_Å": {"Sr–O": 2.3, "Sr–Sb": 3.43}, "neighbours": {"Sr1": "2 O at 2.40 Å (105° apart) and 4 Sb (2 at 3.45 and 2 at 3.69 Å)", "Sr2": "1 O at 2.30 Å and 6 Sb (2 at 3.43, 2 at 3.50 and 2 at 3.57 Å)", "Sb1": "8 Sr (4 at 3.50 and 4 at 3.57 Å)", "Sb2": "8 Sr (4 at 3.43, 2 at 3.45 and 2 at 3.69 Å)", "O": "4 Sr (2 at 2.30 and 2 at 2.40 Å) [OSr₄ tetrahedron, angles 105 to 112°]"}, "shortest_distances_of_other_pairs_Å": {"Sr–Sr": 3.62, "Sb–Sb": 3.64}, "lowest_mixture_of_other_formulas": [{"formula": "Sr4Sb2O", "space_group": "I4/mmm", "share_of_atoms": 0.467, "formation_energy_eV_per_atom": -1.845, "structure_is_from": "the Materials Project"}, {"formula": "Sr2Sb3", "space_group": "P2_1/c", "share_of_atoms": 0.333, "formation_energy_eV_per_atom": -0.97, "structure_is_from": "the Materials Project"}, {"formula": "SrO", "space_group": "Fm-3m", "share_of_atoms": 0.2, "formation_energy_eV_per_atom": -3.043, "structure_is_from": "the Materials Project"}], "energy_above_that_mixture_meV_per_atom": 75}, "notes_on_the_results": {"notes": ["Another structure of this formula, one built by analogy with a form of Ba₃Sb₂O, in space group Pbam, lies 31 meV per atom below the crystal. That structure has a formation energy of −1.748 eV per atom and 28.9 Å³ per atom, and is listed with 24 atoms in its primitive cell. On its own mesh of k-points, that structure's gap is 0.4 eV in r²SCAN+rVV10 (a full calculation, which looks between those k-points, may find it up to 1 eV narrower, or closed).", "No moments survive from a start with parallel spins. The first, coarse run had moments, which died in the relaxation."], "on_the_method": {"known_error": "On compounds with a large volume per atom in our tests, it missed measured formation enthalpies by 0.06 eV per atom and volumes by 1.7% on average. Its competing phases and elements may have used any of our builds. Put on one zero, their energies agreed within 0.13 meV per atom in nine of ten, but about one magnetic run in fifty ended in another state."}}, "run_times": {"relaxation_and_ground_state": ["The learned potential PET-MAD, first guess at the structure, which DFT may not use (12 atoms): 10 s on 4 vCPUs (AMD EPYC).", "r²SCAN+rVV10 single point, 2 runs (12 atoms): 15 s (135 k-points, light settings) and 17 s (36 k-points, spin-polarised) on 4 vCPUs (AMD EPYC).", "r²SCAN+rVV10 single point, 2 runs (12 atoms): 11 s (135 k-points, spin-polarised, light settings) and 15 s (320 k-points) on 16 vCPUs (AMD EPYC).", "r²SCAN+rVV10 relaxation, 3 runs (12 atoms): from 26 s (320 k-points, 5 steps) to 32 s (120 k-points, spin-polarised, 6 steps) on 16 vCPUs (AMD EPYC), summing to 86 s.", "r²SCAN+rVV10 single point with band energies (12 atoms, 120 k-points, bands at 168 k-points): 21 s on 16 vCPUs (AMD EPYC).", "r²SCAN+rVV10 single point with density of states (12 atoms, 80 k-points, 640-point k-mesh for the density of states): 15 s on 16 vCPUs (AMD EPYC).", "r²SCAN+rVV10+SOC single point with density of states (12 atoms, 80 k-points, 640-point k-mesh for the density of states): 58 s on 16 vCPUs (AMD EPYC).", "Together these used 58 vCPU-minutes."]}}